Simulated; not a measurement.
{"formula": "Ca2NiRhO6", "space_group": "P2_1/c", "property": "refractive index and optical absorption", "method": {"name": "r²SCAN+U by independent particles, moved to HSE06's gap, without excitons, local fields, phonons or spin–orbit coupling", "program": "dft", "known_error": "We have no test on magnets, and in our tests on 54 other crystals with direct gaps over 1.2 eV, it missed the refractive index measured below the gap by 3% on average."}, "notes": ["The onsets share the error of HSE06's gap. In our tests on 44 magnetic insulators of 3d metals, HSE06 missed the measured gap, mostly an edge of absorption, by 0.7 eV on average, and was usually too wide.", "The remaining notes are on the crystal's structure and ground state.", "r²SCAN+U can choose the wrong magnetic order, or give one to a crystal that really has none."], "caution": "Some of these results are doubtful; see the notes after them.", "structure": {"cell": {"a": 5.336, "b": 5.522, "c": 9.265, "beta": 125}, "sites": [["Ca", "4e", 0.2341, 0.0602, 0.7487], ["Ni", "2a", 0, 0, 0], ["Rh", "2d", 0.5, 0, 0.5], ["O", "4e", 0.1607, 0.1955, 0.4543], ["O", "4e", 0.2594, 0.7095, 0.4515], ["O", "4e", 0.3478, 0.0257, 0.2553]], "relaxed_in": "r²SCAN+U (U = 2.4 eV on Ni)", "starting_structure": "a calculated one from the Alexandria database"}, "values": {"refractive_index_at_long_wavelengths": 3.4, "electronic_permittivity": 11.5, "refractive_index_at_589_nm": 2.81, "refractive_index_at_589_nm_by_polarisation": {"along b": 2.6, "nearly perpendicular to the bc plane": 2.95, "at 4° from c": 2.91}, "birefringence_at_long_wavelengths": 0.174, "birefringence_at_589_nm": 0.354, "abbe_number": null, "onset_of_direct_absorption_at_1_per_μm_eV": 1.12, "onset_above_band_gap_eV": 0.04, "onset_of_direct_absorption_at_10_per_μm_eV": 1.27, "direct_absorption_at_589_nm_per_μm": 48, "efficiency_of_an_ideal_solar_cell_0.5_μm_thick_by_direct_absorption_percent": 31.6}, "ground_state": {"method": "r²SCAN+U", "program": "dft", "energy_above_hull_meV_per_atom": 21, "magnetic_order": "antiferromagnetic"}, "notes_on_the_results": {"notes": ["Every transition is moved up by 0.63 eV, which makes the least direct gap 1.09 eV, as in HSE06. That is also its band gap, to within 0.02 eV.", "The transition across r²SCAN+U's least direct gap is forbidden or nearly so: its Kane energy 2|p|²/m is under 0.01 eV. No transition at that point up to 3.0 eV higher has a mean Kane energy of 1 eV.", "The polarisations' onsets lie close together: their spread, from where one reaches 1 per μm to where all do, is 0.05 eV.", "Up to 8 eV, the mean ε₂, smoothed by 0.1 eV, has peaks of 15 at 1.8 eV and 6.6 at 4.4 eV.", "Light of 589 nm lies above the direct gap, so the index there is the real part of a complex one, which we haven't tested and which can change fast with the wavelength. The mean index doesn't rise from 656 nm to 486, where it is 3.35 and 1.77, so it has no Abbe number.", "Sunlight (AM1.5G) offers 44.7 mA/cm² above the band gap of 1.08 eV, of which a film 500 nm thick on a mirror, with no reflection at its front, absorbs 43.8. With only the radiative loss of a perfect absorber with that gap, a film's efficiency would be 31.6%. That is as uncertain as the absorption near the edge.", "The shift exceeds the gap that it corrects, so the strength of the absorption near the edge is uncertain. Where that absorption is strong, the index is uncertain too, even at long wavelengths. In a magnet one shift for all transitions is crude, and those within an ion's own shell, which colour many such crystals, are missing. Its magnetic order, with its orbitals, has less symmetry than the given structure, and so adds to any difference between polarisations. Domains, or warmth, would average that part out.", "HSE06 can hold up moments and open a false gap in a compound of a 4d or 5d metal that is really a metal, as many ruthenates and molybdates are.", "The remaining notes are on the crystal's structure and ground state.", "In its magnetic order, a distortion shifts atoms by up to 0.03 Å, which is averaged out in the structure that is given.", "The crystal has moments on Rh, which has no U, and in our tests on such compounds the gap in r²SCAN+U was typically a third of HSE06's.", "The ground state leaves out spin–orbit coupling, which is strong on Rh, and can change or remove the moments, and with them the order and any gap."]}, "run_times": {"this_property": ["HSE06 single point with band energies (40 atoms, 16 k-points, bands at 1 k-point, spin-polarised): 2.9 min on 32 vCPUs (Intel Xeon).", "r²SCAN+U single point with independent-particle optics (40 atoms, 96 k-points, 24-point k-mesh for the optics, 366 bands, k·p interpolation between the k-points, spin-polarised): 6.7 min on 16 vCPUs (Intel Xeon).", "r²SCAN+U single point with independent-particle optics (40 atoms, 96 k-points, 1 k-point for the optics, 125 empty bands, spin-polarised): 4.3 min on 16 vCPUs (Intel Xeon).", "Together these used 4.4 vCPU-hours."]}}